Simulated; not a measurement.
{"formula": "Sc2MgC", "space_group": "R-3m", "property": "Bader charges", "method": {"name": "r²SCAN, with Bader's analysis of the density", "program": "our DFT code", "known_error": "In our tests on over 100 crystals, our DFT code's and VASP's mean charges of an element differed by 0.01 e in the median, and by about 0.3 e at most, in perchlorates, where our DFT code's match a calculation with all the electrons."}, "notes": ["A Bader charge is not an oxidation state: in a salt it's usually smaller, and in an alloy it also counts how the atoms share the space.", "Our own script averages the atoms' charges, and gives any maximum of the density on a bond between two like atoms of a non-metal or metalloid to those atoms.", "Electrons between the atoms, as in an electride, count as an atom's unless the density has a maximum there."], "caution": "The crystal's structure or ground state is in some doubt; see the notes after the results.", "values": {"mean_charges_e": {"Sc": 1.5, "Mg": -0.69, "C": -2.31}, "mean_basin_volumes_Å3": {"Sc": 12.9, "Mg": 32.8, "C": 18.5}}, "structure": {"cell": {"a": 3.317, "c": 24.285}, "sites": [["Sc", "6c", 0, 0, 0.2171], ["Mg", "3a", 0, 0, 0], ["C", "3b", 0, 0, 0.5]], "relaxed_in": "r²SCAN", "starting_structure": "a calculated one from the Alexandria database"}, "ground_state": {"method": "r²SCAN", "program": "our DFT code", "energy_above_hull_meV_per_atom": 0, "magnetic_order": "antiferromagnetic"}, "notes_on_the_results": {"notes": ["The remaining notes are on the crystal's structure and ground state.", "Only some starts reach its moments, and DFT often gives such a metal moments that the real one lacks, so this one's may not be real."]}, "run_times": {"this_property": ["Our DFT code, r²SCAN single point with Bader charges (8 atoms, 1,600 k-points, spin-polarised): 41 s on 16 vCPUs (AMD EPYC)."]}}